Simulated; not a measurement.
{"formula": "ZrTe3", "space_group": "P2_1/m", "property": "optical response and colour of a metal", "method": {"name": "r²SCAN+rVV10", "program": "dft", "known_error": "In our tests on 21 metals, its reflectance near 633 nm missed the measured one by 4 percentage points in the median, but by 19 to 28 in copper, TiN and AuAl₂, and in an earlier test by 38 in VN."}, "notes": ["The spectrum is that of independent particles, without local fields or spin–orbit coupling. The free electrons' damping isn't calculated, but taken as 0.1 eV. The transitions between bands are smeared by 0.1 eV, and their lifetimes, which would smooth peaks and dips, are left out.", "A reflectance is a flat surface's at normal incidence, and the colour is that of its mirror reflection in daylight. They and ε are means over polarisations. The film is free-standing and has that mean ε, and the sunlight is AM1.5G. The sphere is far smaller than the wavelength, and a value for a range is a mean over photon energy. The dip is the lowest clear local minimum from 390 to 750 nm, and its place is only rough.", "Local fields would change ε most for light polarised perpendicular to its layers.", "The lowest plasmon is taken as the first energy at which ε₁ rises through zero with an ε₂ under 2, or under 5 if that zero is sharp. The strongest peak of energy loss can lie far higher. Over 8 eV ε₁ often grazes zero, so the plasmon can be many eV wide, and another zero could have counted. Its energy hasn't been tested against measurement."], "structure": {"cell": {"a": 5.902, "b": 3.943, "c": 10.242, "beta": 97.89}, "sites": [["Zr", "2e", 0.2103, 0.25, 0.3332], ["Te", "2e", 0.0707, 0.25, 0.83], ["Te", "2e", 0.5941, 0.25, 0.8365], ["Te", "2e", 0.7364, 0.25, 0.4466]], "relaxed_in": "r²SCAN+rVV10", "starting_structure": "a measured one from the Crystallography Open Database"}, "values": {"unscreened_plasma_energy_of_free_electrons_eV": 3.33, "least_unscreened_plasma_energy_over_polarisations_eV": 0.74, "polarisation_of_plasmon_and_onset": "in the direction in which the crystal conducts best", "lowest_plasmon_eV": 17.29, "interband_onset_eV": null, "reflectance_percent": {"450 nm": 36, "550 nm": 36, "633 nm": 40, "650 nm": 41}, "permittivity_at_633_nm": {"ε1": 4.3, "ε2": 8.3}, "dip_in_reflectance": {"wavelength_nm": 480, "reflectance_percent": 34}, "interband_ε2": {"0.5 eV": 13, "0.75 eV": 17, "1 eV": 14, "1.25 eV": 17, "1.5 eV": 13, "2 eV": 8.0, "3 eV": 11, "5 eV": 8.3}, "colour_CIELAB": {"L*": 67, "a*": 3, "b*": 2, "C*": 4}, "sunlight_absorbed_by_an_opaque_piece_percent": 57, "daylight_through_a_10_nm_film_percent": 47, "width_of_hyperbolic_range_eV": 0.26, "absorption_of_a_small_sphere_in_water_um2_per_um3": {"400 to 700 nm": 11, "700 to 1350 nm": 4.8}, "mean_interband_ε2_from_800_to_2500_nm": 15}, "ground_state": {"method": "r²SCAN+rVV10", "program": "dft", "energy_above_hull_meV_per_atom": 0, "magnetic_order": "none"}, "notes_on_the_results": {"notes": ["The free electrons' plasma energy is 3.33 eV (5.2 along a, 2.3 along b and 0.7 perpendicular to the ab plane). The plasmon is given for light polarised in the direction in which the crystal conducts best. That polarisation's ε₁ first rises through zero at 2.38 eV, but with an ε₂ of 9.7 that is too damped to count as a plasmon. The lowest zero that is sharp, or has little loss, is the plasmon at 17.29 eV.", "Up to 8 eV, the mean ε₂ of the transitions between bands has local peaks of 17 at 1.2 eV and 16 at 3.4 eV. For light polarised in the direction in which the crystal conducts best, the ε₂ of the transitions between bands is already over 1 at 0.3 eV, the lowest energy that is looked at, so no onset is given. A clear window, in which it stays under 1 just above the plasmon, is looked for only where the plasmon lies under 5 eV.", "At 633 nm, by axis, ε is −6.1 + 13i along a, 8.7 + 5.4i along b and 10 + 7.1i perpendicular to the ab plane. Depending on the polarisation, the reflectance runs from 29 to 58%, a contrast of 29 points.", "Between 0.5 and 5 eV, a small sphere of it in water absorbs with its most prominent peak at 2.44 eV, where its cross-section for each volume is 13 μm² per μm³ and ε is 0.58 + 9.4i for the polarisation that absorbs most. By 5 eV that cross-section has risen further, to 58. The sphere's plasmon needs ε₁ near −3.5 and a small ε₂.", "From 0.3 eV, the lowest energy that is looked at, to 0.56 eV the crystal is hyperbolic: ε₁ is negative for one polarisation and positive for another, and in both larger in size than ε₂. The loss matters least at 0.40 eV, where ε is −133 + 56i along a and 9.6 + 3.9i perpendicular to the ab plane. Its upper end is set by the negative ε₁, where ε is −37 + 40i along a."]}, "run_times": {"this_property": ["r²SCAN+rVV10 single point with independent-particle optics (8 atoms, 288 k-points, 75 empty bands): 21 min on 16 vCPUs (AMD EPYC)."]}}